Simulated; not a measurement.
{"formula": "Mg2C3", "space_group": "C2/m", "property": "point defect", "of": {"defect": "C vacancy", "site": ["C", "2a", 0, 0, 0]}, "method": {"name": "HSE06 supercell at one k-point, with the atoms held where r²SCAN left them after a search in PBEsol, and corrected for its size", "program": "VASP 6.6.1, with our DFT code for the band gap and the permittivities, and pydefect 0.10.1 for the correction", "known_error": "This sort of defect wasn't checked systematically, but donors' levels deeper than 0.1 eV were 0.3 eV from measured ones on average, and anion vacancies' 0.5 eV."}, "notes": ["The remaining notes are on the crystal's structure and ground state.", "The gap in r²SCAN is typically 20 to 30% too narrow, by our tests."], "caution": "Some of these results are doubtful; see the notes after them.", "values": {"host_band_gap_eV": 2.3, "stable_charges": [2, 1, 0, -1, -2], "further_charges_may_be_stable": true, "transition_levels": [{"charges": "+2/+1", "above_valence_band_eV": 1.39, "below_conduction_band_eV": 0.91}, {"charges": "+1/0", "above_valence_band_eV": 1.43, "below_conduction_band_eV": 0.87}, {"charges": "0/-1", "above_valence_band_eV": 1.81, "below_conduction_band_eV": 0.49}, {"charges": "-1/-2", "above_valence_band_eV": 1.89, "below_conduction_band_eV": 0.41}]}, "structure": {"cell": {"a": 4.773, "b": 4.678, "c": 5.012, "beta": 104.31}, "sites": [["Mg", "4i", 0.3083, 0, 0.6984], ["C", "2a", 0, 0, 0], ["C", "4i", 0.1957, 0, 0.2386]], "relaxed_in": "r²SCAN", "starting_structure": "a calculated one from the Materials Cloud three-dimensional crystals database, as copied in the data set Massive Atomic Diversity"}, "ground_state": {"method": "r²SCAN", "program": "our DFT code", "energy_above_hull_meV_per_atom": 112, "magnetic_order": "none"}, "notes_on_the_results": {"notes": ["Charges from +2 to −2 were calculated, in a supercell of 80 atoms whose images lie 9.6 Å apart. There, at one mean-value k-point, away from Γ, VASP relaxed 17 defect structures with PBEsol, and then, with r²SCAN, the best at each charge that the defect held. A relaxation stops, often at its first step in the second functional, once it is predicted to gain under 4 meV more in the first or 8 meV in the second, and that gain is counted. One that runs out of steps may have up to 50 meV left. The size correction (after Kumagai and Oba) uses a static permittivity of 13 to 20 by axis. Of two sites it is on the one that is lowest at a charge of 0, by 0.03 eV in PBEsol. Its other charges were started only there, and on another site its levels may differ.", "VASP then ran HSE06 on five of the defect's structures and on the perfect cell, with the atoms held. Those are the states that were stable in r²SCAN or might become so, and the hybrid hasn't tested any other charge. The valence-band top is the perfect cell's highest level, moved by r²SCAN's step from its k-point to the true top, and the gap of 2.3 eV is HSE06's by our DFT code.", "As the Fermi level rises through the gap, the defect's charge seems to go from +2 to +1, then 0, then −1, then −2. (+2/+1) lies 1.39 eV above the valence-band top and 0.91 eV below the conduction-band bottom. (+1/0) lies 1.43 eV above the valence-band top and 0.87 eV below the conduction-band bottom. (0/−1) lies 1.81 eV above the valence-band top and 0.49 eV below the conduction-band bottom. (−1/−2) lies 1.89 eV above the valence-band top and 0.41 eV below the conduction-band bottom.", "Counting from the valence-band top, the study from r²SCAN's energies, in the same gap, has (+2/+1) at 1.44 eV; (+1/0) at 1.55 eV; (0/−1) at 1.82 eV; (−1/−2) at 1.91 eV.", "At a charge of 0, its 2 nearest C (at first 1.32 Å away) move about 0.65 Å inwards. At a charge of −1, with one unpaired electron and 60% of the atoms' spin on two C, its 2 nearest C (at first 1.32 Å away) move about 0.55 Å inwards. At a charge of +1, with one unpaired electron and 45% of the atoms' spin on two C, one C atom nearby moves 1.1 Å, into the empty site (so that the vacancy is then on that atom's site), and then has 1 C at 1.31 Å. At a charge of −2, its 2 nearest C (at first 1.32 Å away) move about 0.25 Å inwards. At a charge of +2, one C atom nearby moves 1.3 Å, into the empty site (so that the vacancy is then on that atom's site), and then has 1 C at 1.27 Å.", "At a charge of +1 and +2 the vacancy has moved from the site that is named to a neighbouring one, which may be of another kind. Only the nearest neighbours are listed, so longer bonds may be left out.", "The study in r²SCAN has these doubts, which the hybrid hasn't tested. A separate search, for the crystal's doping limits, found this defect lower, with a formation energy at the valence-band top of 8.15 eV at a charge of −3 and 10.37 eV at −4, though perhaps on another site. So a stable charge or a level may be missing or wrong here.", "The charges +1 and −1 are stable by 0.04 eV at most, which is within this method's error, so they may not all be stable.", "The remaining notes are on the crystal's structure and ground state.", "Another structure of this formula, one from the Materials Project in space group Pnnm, lies 53 meV per atom below the crystal."]}, "run_times": {"this_property": ["Our DFT code, r²SCAN single point (5 atoms, 192 k-points): 5 s on 4 vCPUs (AMD EPYC).", "Our DFT code, HSE06 single point with band energies (5 atoms, 192 k-points, bands at 5 k-points): 20 s on 16 vCPUs (AMD EPYC).", "Our DFT code, r²SCAN single point with band energies (5 atoms, 405 k-points, bands at 4 k-points): 7 s on 4 vCPUs (AMD EPYC).", "Our DFT code, r²SCAN DFPT Γ-point phonons, permittivity and Born charges with their ground state (5 atoms, 288 k-points, further k-points of its own for the field's response): 14 s on 16 vCPUs (AMD EPYC).", "pydefect, finite-size charge corrections, 20 runs: 2 to 3 s each on 4 vCPUs (AMD EPYC), summing to 56 s.", "Its runs, timed or not, include those on the perfect crystal, and the semilocal search for the defect's structures."]}}